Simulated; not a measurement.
{"formula": "Ca2Ge", "space_group": "Pnma", "property": "relaxed structure and ground state", "method": {"name": "BEEF-vdW", "program": "VASP 6.6.1", "in_general": "The crystal is relaxed with density functional theory in VASP, a plane-wave PAW code, using BEEF-vdW, a nonlocal van der Waals functional that was trained on molecules, solids and surfaces, with spin. DFT starts from a learned potential's guess (PET-MAD or PET-OMat) where that lies near the starting structure, and from the starting structure too where the guess goes far. A few collinear magnetic orders are tried wherever a moment survives, and the relaxation keeps the starting symmetry unless such an order lowers it. All this is at 0 K, for perfectly ordered crystals, without zero-point energy, spin–orbit coupling or a Hubbard U. VASP gives the energies, forces and stresses, and our own optimiser moves the atoms and the cell, with the stress corrected for the finite cutoff.", "caveats": ["This is the usual orthorhombic Ca₂Ge. A hexagonal structure has also been reported, whose bonds are implausible."]}, "structure": {"cell": {"a": 7.715, "b": 4.874, "c": 9.107}, "sites": [["Ca", "4c", 0.0194, 0.25, 0.1763], ["Ca", "4c", 0.1525, 0.25, 0.5746], ["Ge", "4c", 0.2524, 0.25, 0.8957]], "relaxed_in": "BEEF-vdW", "starting_structure": "a calculated one from the Materials Project", "before_relaxation": {"space_group": "Pnma", "cell": {"a": 7.649, "b": 4.851, "c": 9.014}, "sites": [["Ca", "4c", 0.0182, 0.25, 0.1783], ["Ca", "4c", 0.1544, 0.25, 0.5762], ["Ge", "4c", 0.2535, 0.25, 0.8978]]}}, "values": {"volume_Å3_per_atom": 28.53, "density_g_per_cm3": 2.96, "formation_energy_eV_per_atom": -0.613, "band_gap_eV": 0.4, "least_direct_gap_eV": 0.4, "magnetic_order": "none"}, "notes_on_the_results": {"notes": ["Relaxed Ca₂Ge: space group Pnma, 12 atoms in the primitive cell, 28.53 Å³ per atom, 2.96 g/cm³", "Neighbours: Ca1 has 5 Ge (1 at 3.12, 2 at 3.28 and 2 at 3.61 Å) and 6 Ca at 3.58 to 3.77 Å. Ca2 has 4 Ge (3 at 3.02 and 1 at 3.10 Å) and 8 Ca at 3.58 to 3.77 Å. Ge has 9 Ca at 3.02 to 3.61 Å.", "Formation energy: −0.613 eV per atom, from fcc Ca (space group Fm-3m) and Ge (space group Fd-3m).", "Magnetism: no moments survive from a start with parallel spins.", "Band gap (BEEF-vdW): 0.40 eV, direct, at Γ."]}, "run_times": {"this_calculation": ["VASP, BEEF-vdW single point, 2 runs (12 atoms): 88 s (16 k-points, spin-polarised, light settings) and 2.4 min (60 k-points) on 16 vCPUs (AMD EPYC).", "The learned potential PET-OMat, finite-difference Hessian to precondition DFT's relaxation (12 atoms): 8 s on 4 vCPUs (Intel Xeon).", "VASP, BEEF-vdW relaxation (12 atoms, 45 k-points, 3 steps): 3.9 min on 16 vCPUs (Intel Xeon).", "VASP, BEEF-vdW single point with band energies (12 atoms, 60 k-points, bands at 91 k-points): 5.5 min on 16 vCPUs (AMD EPYC).", "Together these used 3.5 vCPU-hours."]}}